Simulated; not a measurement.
{"formula": "Zn2VN3", "space_group": "Cmc2_1", "property": "second-order optical susceptibility", "method": {"name": "r²SCAN perturbation theory to third order, for the electrons at low frequency with the ions held", "program": "The DFT code, with our own scripts for the figures over directions", "known_error": "In our tests on CdTe, ZnGeP₂, GaAs and ZnO, whose gaps in r²SCAN are under 1.5 eV, the largest entries were 1.2, 1.2, 1.35 and 3.2 times those measured with infrared light (ZnO's by Zu et al., arXiv:2304.14532), and a smaller entry was far rougher."}, "notes": ["The response has local fields but no excitons, and keeps r²SCAN's own gap, which is about 1.6 eV on its k-mesh, though a mesh can miss the band edges.", "d is half of χ⁽²⁾, in Voigt's notation with x, y and z along a, b and c. Symmetry, and Kleinman's at low frequency, gives the entries that aren't listed, and all change sign in the inverted crystal.", "A powder's d is Kurtz and Perry's root mean square over orientations, which ignores phase matching. The largest d is a size, without its sign.", "The remaining notes are on the crystal's structure and ground state.", "The gap in r²SCAN is typically 20 to 30% too narrow, by our tests."], "values": {"powder_d_pm_per_V": 30.0, "largest_d_with_pump_and_harmonic_polarised_alike_pm_per_V": 62.8, "light_polarised_for_that_d": "along c", "d_pm_per_V": {"d33": 62.8, "d31": -26.5, "d32": -21.5}, "refractive_indices_for_light_polarised": {"along a": 2.914, "along b": 2.779, "along c": 2.83}, "miller_ratio_pm_per_V": 0.085}, "structure": {"cell": {"a": 9.475, "b": 5.555, "c": 5.225}, "sites": [["Zn", "8b", 0.1665, 0.1642, 0], ["V", "4a", 0, 0.337, 0.4885], ["N", "4a", 0, 0.3548, 0.8453], ["N", "8b", 0.1524, 0.1803, 0.3869]], "relaxed_in": "r²SCAN", "starting_structure": "a calculated one from the Materials Project"}, "ground_state": {"method": "r²SCAN", "program": "dft", "energy_above_hull_meV_per_atom": 0, "magnetic_order": "none"}, "notes_on_the_results": {"notes": ["Miller's ratio is the powder's d over the cube of the mean linear susceptibility. The run bounds its own numerical error at 0.01 pm/V in an entry of d."]}, "run_times": {"this_property": ["r²SCAN DFPT Raman tensors and χ⁽²⁾ with their ground state (12 atoms, 5×5×5 k-mesh, further k-points of its own for the field's response): 66 s on 16 vCPUs (AMD EPYC)."]}}